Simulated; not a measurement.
{"formula": "MoCoZn", "space_group": "I4mm", "property": "altermagnetism and spin splitting", "method": {"name": "r²SCAN", "program": "dft", "known_error": "Its classing of a given order agreed with a second analysis for all 137 antiferromagnets in our tests, so it is as sure as the calculated order and structure."}, "notes": ["In the calculated order, spins are opposed in all of the Co–Co pairs at 2.76 Å and in none at 3.90 Å. The real crystal's pattern can be another.", "The remaining notes are on the crystal's structure and ground state.", "r²SCAN puts the magnetic metals Cr, Fe and Co too low in energy beside many of their compounds, so one that has been made can seem unstable, most of all where that element is among its competing phases.", "r²SCAN can give a metal moments that are too large, or that the real one lacks, and can choose the wrong order."], "structure": {"cell": {"a": 2.76, "c": 10.442}, "sites": [["Mo", "2a", 0, 0, 0], ["Co", "2a", 0, 0, 0.3413], ["Zn", "2a", 0, 0, 0.6881]], "relaxed_in": "r²SCAN", "starting_structure": "a calculated one from the Alexandria database"}, "values": {"is_altermagnet": false, "largest_spin_moment_within_a_sphere_μB": 1.55}, "ground_state": {"method": "r²SCAN", "program": "dft", "energy_above_hull_meV_per_atom": 90, "magnetic_order": "antiferromagnetic"}, "notes_on_the_results": {"notes": ["It isn't an altermagnet, since a translation takes one spin's atoms to the other's, which makes the two spins' bands the same at every k-point. None of the orders that were searched is one."]}}